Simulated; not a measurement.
{"formula": "SrPtGeSi", "space_group": "Cmcm", "property": "relaxed structure and formation energy", "method": {"name": "r²SCAN", "program": "dft", "known_error": "On alloys and other crystals with few anions or none in our tests, it missed measured formation enthalpies by 0.05 eV per atom and volumes by 1.5% on average. Its competing phases and elements may have used one too. Put on one zero, their energies agreed within 0.13 meV per atom in nine of ten, but about one magnetic run in fifty ended in another state."}, "notes": ["A learned potential took the relaxation's first steps, and DFT finished it. No distortion of lower symmetry was looked for, except any that an order of spins or orbitals brings, so the crystal may be unstable against one.", "The values with spin–orbit coupling rest on a further run, with no atom moved. All the others leave it out.", "The hull is built from a list of measured and predicted phases of these elements, in the same method. Most of those were relaxed by a learned potential and then loosely by DFT, which in a few left the potential's cell as it was.", "In our tests the cohesive energies of 22 transition metals missed by 0.4 eV per atom on average, and a compound carries its elements' errors in proportion.", "The states at the Fermi level are averaged over about 0.1 eV.", "The formation energy is relative to fcc Sr (ferromagnetic in r²SCAN, unlike the real metal; the moments lower that metal by about 8 meV per Sr atom), fcc Pt, diamond Ge and diamond Si.", "Our list of phases has no other structure of this formula, so none was compared."], "structure": {"cell": {"a": 4.431, "b": 17.636, "c": 4.242}, "sites": [["Sr", "4c", 0, 0.1076, 0.25], ["Pt", "4c", 0, 0.3156, 0.25], ["Ge", "4c", 0, 0.4591, 0.25], ["Si", "4c", 0, 0.7511, 0.25]], "relaxed_in": "r²SCAN", "before_relaxation": {"source": "a guess, made by putting other elements into another crystal's structure, and relaxing or resizing it with learned potentials", "space_group": "Cmcm", "cell": {"a": 4.441, "b": 17.574, "c": 4.278}, "sites": [["Sr", "4c", 0, 0.1071, 0.25], ["Pt", "4c", 0, 0.3153, 0.25], ["Ge", "4c", 0, 0.4588, 0.25], ["Si", "4c", 0, 0.7512, 0.25]]}}, "values": {"formation_energy_eV_per_atom": -0.864, "energy_above_hull_meV_per_atom": 0, "cohesive_energy_eV_per_atom": 4.87, "band_gap_eV": 0.0, "states_at_fermi_level_per_eV_per_atom": 0.39, "unenhanced_sommerfeld_coefficient_mJ_per_K2_per_mol_of_atoms": 0.93, "density_g_per_cm3": 7.68, "volume_Å3_per_atom": 20.72, "magnetic_order": "none", "formation_energy_with_spin_orbit_eV_per_atom": -0.858, "band_gap_with_spin_orbit_eV": 0.0, "states_at_fermi_level_with_spin_orbit_per_eV_per_atom": 0.39, "dimensions_of_bonding": 3, "is_polar": false, "nearest_neighbours_Å": {"Pt–Si": 2.43, "Pt–Ge": 2.53, "Sr–Si": 3.27}, "neighbours": {"Sr": "4 Si (2 at 3.27 and 2 at 3.36 Å), 6 Ge (4 at 3.29 and 2 at 3.43 Å) and 4 Pt at 3.35 Å", "Pt": "4 Si (2 at 2.43 and 2 at 2.49 Å), 1 Ge at 2.53 Å and 4 Sr at 3.35 Å", "Ge": "1 Pt at 2.53 Å, 2 Ge at 2.56 Å and 6 Sr (4 at 3.29 and 2 at 3.43 Å)", "Si": "4 Pt (2 at 2.43 and 2 at 2.49 Å), 4 Si at 3.07 Å and 4 Sr (2 at 3.27 and 2 at 3.36 Å)"}, "shortest_distances_of_other_pairs_Å": {"Pt–Pt": 3.84}, "lowest_mixture_of_other_formulas": [{"formula": "SrPt2Si2", "space_group": "C2/c", "share_of_atoms": 0.625, "formation_energy_eV_per_atom": -1.004, "structure_is_from": "our own calculations"}, {"formula": "SrGe2", "space_group": "P-3m1", "share_of_atoms": 0.375, "formation_energy_eV_per_atom": -0.572, "structure_is_from": "the Materials Project"}], "energy_above_that_mixture_meV_per_atom": -22}, "notes_on_the_results": {"notes": ["The relaxed crystal is itself among the listed phases, one built by analogy with a form of LaPtGeSi.", "No lower state came from starting with parallel or opposed spins."]}, "run_times": {"relaxation_and_ground_state": ["The learned potential PET-MAD, first guess at the structure, which DFT may not use (8 atoms): 16 s on 4 vCPUs (AMD EPYC).", "r²SCAN single point, 8 runs (8 atoms): from 8 s (200 k-points, light settings) to 16 s (196 k-points, spin-polarised, light settings) on 4 vCPUs (AMD EPYC), summing to 97 s.", "r²SCAN single point, 4 runs (16 atoms, spin-polarised, light settings): from 10 s to 20 s (both of those: 98 k-points) on 16 vCPUs (AMD EPYC), summing to 58 s.", "r²SCAN relaxation, 2 runs (8 atoms): 11 s (280 k-points, 6 steps) and 17 s (512 k-points, 5 steps) on 16 vCPUs (AMD EPYC).", "r²SCAN single point with band energies (8 atoms, 270 k-points, bands at 238 k-points): 11 s on 16 vCPUs (AMD EPYC).", "r²SCAN single point with density of states (8 atoms, 140 k-points, 1,120-point k-mesh for the density of states): 10 s on 16 vCPUs (AMD EPYC).", "r²SCAN+SOC single point with density of states (8 atoms, 140 k-points, 1,120-point k-mesh for the density of states): 27 s on 16 vCPUs (AMD EPYC).", "Together these used 43 vCPU-minutes."]}}